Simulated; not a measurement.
{"series": "Core levels after adsorption of single atoms on bare C54-TiSi₂(001)", "what_changes": "the element", "about": "These values are gathered from the members' own records, and the series may have further members that aren't given here. A pair of members is compared in the methods that have both. The methods disagree on it if two put it in opposite orders, each by more than any stated margin, and it's otherwise too close to tell if one is within that margin. Signs are counted likewise. A percentage is null where the mean size is within the margin. Agreement between methods doesn't show that they're right.", "quantities": [{"quantity": "shift from the substrate's own line, of a surface atom that the species has changed, in eV", "methods_and_checks": ["Plane-wave PAW DFT in VASP 6.6.1, as the difference of total energies with and without a core hole, corrected on a surface for the hole's periodic images. Each functional takes the same structure, which r²SCAN+rVV10 in our DFT code relaxed, mostly from a learned potential's proposal. Each element's binding energies are tied to one measured line, so the functionals' agreement on their size shows little, and it's their changes between members that test them. The runs have a frozen core, and on our test molecules r²SCAN's 2p shifts of Al, Si, P and S were on average 6 to 7% larger than all-electron PySCF's, by up to 0.6 eV, and some metals' were off by as large a share or more. A small shift whose initial- and final-state parts nearly cancel can be off by a larger one. A member with unlike atoms of an element gives the sort that its note names. Unless the quantity names an element, that atom can be of another element from one member to the next, as the one that binds comes first. Outside metals each face has its own zero, its vacuum level, so a change of binding energy between faces includes that of their potentials, and spectra wouldn't show it as it stands. Members can differ in their site and coverage, and their own records have the known errors."], "members": [{"member": "H", "note": "2p3/2 of surface Ti bonded to H and 8 Si; its sort is unchecked against measurements", "r²SCAN": 0.51, "RPBE": 0.47, "PBEsol": 0.46}, {"member": "N", "note": "2p3/2 of surface Ti bonded to 6 Si, and to N of the species; its sort is unchecked against measurements", "r²SCAN": 0.53, "RPBE": 0.49, "PBEsol": 0.5}, {"member": "O", "note": "2p3/2 of surface Ti bonded to 6 Si, and to O of the species; its sort is unchecked against measurements", "r²SCAN": 0.76, "RPBE": 0.72, "PBEsol": 0.72}, {"member": "F", "note": "2p3/2 of surface Ti bonded to 8 Si, and to F of the species; its sort is unchecked against measurements", "r²SCAN": 1.15, "RPBE": 1.08, "PBEsol": 1.08}, {"member": "S", "note": "2p3/2 of surface Ti bonded to 8 Si, and to S of the species; its sort is unchecked against measurements", "r²SCAN": 0.42, "RPBE": 0.4, "PBEsol": 0.4}, {"member": "Cl", "note": "2p3/2 of surface Ti bonded to 5 Si, and to Cl of the species; its own record has a doubt; its sort is unchecked against measurements", "r²SCAN": 0.79, "RPBE": 0.72, "PBEsol": 0.73}, {"member": "Br", "note": "2p3/2 of surface Ti bonded to 5 Si, and to Br of the species; its own record has a doubt; its sort is unchecked against measurements", "r²SCAN": 0.83, "RPBE": 0.76, "PBEsol": 0.76}], "agreement": {"margin": 0.1, "all methods": {"on_each_member's_sign": {"agree": 7, "disagree": 0}, "on_each_pair's_order": {"agree": 15, "disagree": 0, "too_close_to_tell": 6}}, "RPBE against r²SCAN": {"on_each_member's_sign": {"agree": 7, "disagree": 0}, "on_each_pair's_order": {"agree": 15, "disagree": 0, "too_close_to_tell": 6}, "mean_difference": -0.05, "mean_absolute_difference_as_percent_of_the_mean_size": 7.0, "mean_absolute_difference_in_changes_between_members_as_percent_of_their_mean_size": 7.8}, "PBEsol against r²SCAN": {"on_each_member's_sign": {"agree": 7, "disagree": 0}, "on_each_pair's_order": {"agree": 15, "disagree": 0, "too_close_to_tell": 6}, "mean_difference": -0.0486, "mean_absolute_difference_as_percent_of_the_mean_size": 6.8, "mean_absolute_difference_in_changes_between_members_as_percent_of_their_mean_size": 8.1}}}]}